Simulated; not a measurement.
{"material": "amorphous SiO₂/largely crystalline HfO₂ with an oxide layer of 50% Bi and 50% Rb", "family": "dipole layers between amorphous silica and largely crystalline hafnia", "design": {"dopant": "Rb", "codopant": "Bi", "share": 50}, "added_cations_1e14_per_cm2": {"Bi": 3.63, "Rb": 3.63}, "method": "Learned potentials made this structure. NEP89 quenched the two films, and PET-MAD relaxed them, and then, with every mass set to 25 u, melted the middle of the stack at 5000 K, held it at 3200 K for 4.5 ps, cooled it to 1400 K in 9 ps and then to 100 K, and relaxed it. r²SCAN at 500 eV (PAW, Γ point, dipole correction) then relaxed it for up to 12 steps, towards 0.12 eV/Å. Atoms tagged 0 stayed where the potentials put them, and those tagged 2 moved as one body. The undoped stacks' and crystalline oxides' values were calculated beforehand in the DFT code, with the same PAW files. A threshold shift is the vacuum step of a blank, which is the same stack with a layer of HfO₂, less this stack's.", "check_against_measurements": "This method missed its check: for six elements, differences between mean shifts were 0.32 V off, where 0.25 was allowed and predicting no change gives 0.44. That supports a large change's direction, and not its size. The other quantities are unchecked. No measured shift was compared for Bi. No measured shift was compared for Rb.", "limits": "There is no silicon channel, gate metal or fixed charge, and the layer was put at the interface by hand. The potentials have no explicit long-range electrostatics. PET-MAD's energies favour large dipoles more than r²SCAN's do, so it probably exaggerates differences between layers. The slab's free faces can set its gap. The melt's height is fixed by an assumed volume for each oxide, which the added thickness mostly repeats.", "note": "This is one small glass. Its step scatters from glass to glass by 0.6 to 1.2 V, depending on the layer, so only the mean of many is a prediction. A state's shares are as the DFT code divides it among the atoms, and another division would give other shares.", "zero_of_the_shifts": "The blank only adds HfO₂ to HfO₂, which should shift nothing, yet its vacuum step lies 0.26 ± 0.05 V from that of the stack with no layer, for an unknown cause. So the zero of these shifts is unsure by about that much, and those from the blank were mostly more negative than the measured ones.", "threshold_shift_of_all_cells_V": {"mean": -1.422, "standard_error": 0.084, "cells": 125, "mean_from_the_stack_with_no_layer": -1.171}, "r2SCAN": {"vacuum_step_hafnia_less_silica_eV": -0.048, "slab_gap_eV": 3.191, "highest_filled_state_shares": {"Si": 0.0, "O": 0.95, "Hf": 0.05, "Rb": 0.0, "Bi": 0.0}, "lowest_empty_state_shares": {"Si": 0.01, "O": 0.4, "Hf": 0.06, "Rb": 0.06, "Bi": 0.46}, "threshold_shift_V": -2.354, "largest_force_left_eV_per_angstrom": 0.593, "dopants": {"Bi": {"effective_coordination_number": 3.78, "oxygen_bond_angstrom": 2.196, "share_of_its_oxygens_on_Si": 0.27, "share_of_its_oxygens_on_Hf": 0.73}, "Rb": {"effective_coordination_number": 5.22, "oxygen_bond_angstrom": 2.924, "share_of_its_oxygens_on_Si": 0.68, "share_of_its_oxygens_on_Hf": 0.37}}, "Si_O_Si_bridges": 45, "oxygens_on_one_Si": 6, "O_O_bonds": 0}, "structure_from_the_learned_potentials": {"cell_angstrom": [10.5, 10.5, 29.0], "elements": "Si O O O O O Si Si Si O O Si O O O O Si O Si O O Si Si O O O Si O O Si O O Si Si O Si O Si O O Si Si Si O O O O O Si O O O O O O O O O Si O O O Si O Si O Si O O O Si O Hf Hf Hf O O O O O O O O O O O O Hf Hf Hf O O Hf Hf Hf O Hf Hf O Hf Hf O O O O O Hf O O O Hf Hf O Hf O O O Hf O Hf O O O O O O O O Hf O O O O O O Hf Hf Hf O Hf O O O O O Rb O Bi O O Rb O O Bi Rb Bi O O Bi Rb", "tags": "1110001011101001010110000001010001111000110010010101001010110110100101012222112221122111111211222121212111221111211122122111122222122121222111221111111111111111", "positions_angstrom": [[9.633, 5.746, 11.108], [9.007, 5.319, 9.67], [4.084, 10.226, 9.453], [1.648, 9.165, 5.397], [3.771, 7.743, 5.019], [7.476, 1.032, 5.66], [2.717, 2.384, 12.001], [8.667, 5.42, 8.073], [8.597, 4.645, 13.7], [1.785, 1.07, 12.008], [5.635, 3.91, 10.932], [5.131, 8.196, 5.806], [10.294, 9.978, 12.446], [7.151, 5.95, 7.954], [3.136, 3.356, 6.963], [4.564, 5.291, 13.161], [9.757, 3.975, 6.051], [9.31, 4.563, 12.185], [4.71, 3.02, 6.935], [3.662, 2.257, 10.665], [1.798, 4.346, 9.113], [0.182, 9.459, 6.013], [2.316, 7.725, 5.716], [6.136, 0.165, 7.683], [9.752, 8.157, 5.676], [8.655, 4.036, 7.24], [6.038, 0.501, 6.123], [1.916, 9.301, 10.845], [9.465, 2.635, 5.246], [1.927, 4.817, 10.648], [4.958, 1.707, 5.997], [1.26, 6.576, 5.296], [10.224, 6.617, 5.861], [3.43, 9.089, 10.422], [1.877, 3.476, 15.3], [5.119, 2.61, 10.079], [8.902, 8.277, 14.286], [5.891, 5.716, 6.965], [1.317, 1.88, 8.264], [0.708, 3.971, 6.768], [5.704, 10.4, 9.234], [4.861, 5.26, 11.584], [0.189, 0.71, 8.423], [9.818, 6.382, 7.432], [6.91, 8.392, 12.527], [0.458, 9.828, 7.589], [9.933, 0.17, 5.298], [6.068, 1.234, 10.2], [9.016, 1.282, 6.014], [1.689, 3.619, 11.709], [6.062, 6.858, 5.791], [0.029, 0.456, 9.998], [9.345, 1.273, 7.634], [4.539, 5.926, 7.856], [3.533, 7.677, 9.653], [2.402, 7.455, 7.326], [9.106, 7.136, 11.762], [9.585, 5.311, 5.123], [0.812, 10.405, 11.364], [3.422, 5.359, 10.826], [4.741, 8.423, 7.377], [4.458, 8.868, 11.695], [8.186, 7.501, 13.106], [5.104, 2.772, 8.479], [5.905, 8.159, 11.28], [5.697, 9.625, 5.3], [1.774, 3.389, 7.833], [0.762, 5.904, 10.97], [5.662, 4.224, 6.365], [9.73, 4.777, 14.861], [3.788, 7.325, 8.133], [6.377, 9.078, 9.976], [4.397, 4.506, 23.541], [7.898, 9.758, 23.559], [6.147, 1.841, 22.444], [7.897, 0.726, 22.166], [2.58, 9.866, 19.816], [0.624, 5.154, 17.622], [6.149, 8.464, 23.928], [4.398, 3.252, 21.956], [7.901, 8.507, 21.974], [9.842, 9.913, 19.636], [7.718, 3.305, 13.865], [6.145, 5.653, 23.973], [6.144, 0.407, 23.98], [0.84, 7.474, 18.364], [6.156, 2.118, 20.378], [2.524, 6.127, 18.406], [4.322, 8.899, 19.748], [6.274, 6.077, 18.534], [3.046, 6.122, 16.015], [4.397, 0.725, 22.159], [9.652, 6.2, 18.73], [0.957, 3.178, 19.865], [4.397, 9.76, 23.556], [0.897, 0.726, 22.16], [0.897, 4.507, 23.546], [7.942, 3.533, 19.854], [4.4, 8.505, 21.972], [0.255, 3.721, 16.316], [7.896, 4.505, 23.544], [4.42, 5.162, 18.385], [2.647, 0.41, 23.977], [4.79, 2.381, 18.197], [6.12, 9.93, 20.268], [2.649, 7.26, 20.276], [2.649, 7.095, 22.453], [9.644, 3.214, 23.919], [9.617, 2.043, 20.253], [2.386, 4.583, 19.656], [4.373, 3.517, 19.735], [1.004, 8.752, 19.923], [9.65, 8.466, 23.929], [6.033, 0.864, 18.756], [0.572, 2.355, 18.015], [8.092, 7.53, 18.296], [7.898, 5.981, 22.161], [9.646, 1.844, 22.448], [5.743, 6.56, 11.07], [9.649, 7.097, 22.454], [2.649, 5.654, 23.974], [7.718, 10.216, 18.309], [6.988, 0.646, 15.627], [6.143, 7.399, 20.092], [2.659, 2.192, 20.346], [2.648, 3.214, 23.912], [0.893, 3.253, 21.962], [9.648, 0.409, 23.981], [2.647, 1.843, 22.442], [7.897, 3.254, 21.959], [7.798, 2.185, 18.308], [9.647, 5.654, 23.974], [0.899, 5.978, 22.16], [9.605, 7.395, 20.379], [0.898, 8.504, 21.972], [7.888, 8.84, 19.856], [0.897, 9.76, 23.555], [6.148, 7.096, 22.452], [6.146, 3.212, 23.913], [9.508, 0.953, 18.27], [6.214, 4.594, 20.018], [7.995, 4.967, 18.221], [4.399, 5.979, 22.155], [2.647, 8.466, 23.926], [4.846, 9.94, 18.069], [0.948, 7.128, 13.934], [3.584, 2.526, 13.33], [3.833, 4.193, 14.97], [9.337, 2.289, 16.154], [6.004, 6.729, 16.598], [0.81, 0.618, 14.719], [9.84, 10.128, 16.755], [7.698, 6.016, 13.617], [8.026, 9.246, 16.217], [5.558, 0.539, 13.306], [4.375, 7.834, 16.144], [3.852, 7.666, 18.13], [9.789, 4.61, 19.982], [7.307, 2.672, 15.984], [8.602, 1.835, 11.579]]}, "structure_after_r2SCAN": {"cell_angstrom": [10.5, 10.5, 29.0], "elements": "Si O O O O O Si Si Si O O Si O O O O Si O Si O O Si Si O O O Si O O Si O O Si Si O Si O Si O O Si Si Si O O O O O Si O O O O O O O O O Si O O O Si O Si O Si O O O Si O Hf Hf Hf O O O O O O O O O O O O Hf Hf Hf O O Hf Hf Hf O Hf Hf O Hf Hf O O O O O Hf O O O Hf Hf O Hf O O O Hf O Hf O O O O O O O O Hf O O O O O O Hf Hf Hf O Hf O O O O O Rb O Bi O O Rb O O Bi Rb Bi O O Bi Rb", "tags": "1110001011101001010110000001010001111000110010010101001010110110100101012222112221122111111211222121212111221111211122122111122222122121222111221111111111111111", "positions_angstrom": [[9.723, 5.719, 11.01], [9.056, 5.235, 9.62], [4.108, 10.248, 9.458], [1.648, 9.165, 5.397], [3.771, 7.743, 5.019], [7.476, 1.032, 5.66], [2.776, 2.41, 12.005], [8.667, 5.42, 8.073], [8.517, 4.556, 13.441], [1.761, 1.159, 11.976], [5.686, 3.943, 10.877], [5.131, 8.196, 5.806], [10.364, 9.968, 12.502], [7.151, 5.95, 7.954], [3.136, 3.356, 6.963], [4.548, 5.319, 13.071], [9.757, 3.975, 6.051], [9.43, 4.519, 12.056], [4.71, 3.02, 6.935], [3.687, 2.276, 10.638], [1.807, 4.331, 9.106], [0.182, 9.459, 6.013], [2.316, 7.725, 5.716], [6.136, 0.165, 7.683], [9.752, 8.157, 5.676], [8.655, 4.036, 7.24], [6.038, 0.501, 6.123], [1.971, 9.346, 10.907], [9.465, 2.635, 5.246], [2.012, 4.846, 10.617], [4.958, 1.707, 5.997], [1.26, 6.576, 5.296], [10.224, 6.617, 5.861], [3.463, 9.116, 10.438], [1.85, 3.489, 14.972], [5.147, 2.63, 10.079], [9.035, 7.912, 14.175], [5.891, 5.716, 6.965], [1.317, 1.88, 8.264], [0.708, 3.971, 6.768], [5.723, 10.425, 9.24], [4.913, 5.294, 11.522], [0.189, 0.71, 8.423], [9.818, 6.382, 7.432], [6.985, 8.403, 12.483], [0.458, 9.828, 7.589], [9.933, 0.17, 5.298], [6.104, 1.257, 10.183], [9.016, 1.282, 6.014], [1.813, 3.704, 11.731], [6.062, 6.858, 5.791], [0.053, 0.412, 9.99], [9.345, 1.273, 7.634], [4.539, 5.926, 7.856], [3.529, 7.722, 9.638], [2.402, 7.455, 7.326], [9.11, 7.108, 11.573], [9.585, 5.311, 5.123], [0.839, 10.439, 11.396], [3.508, 5.391, 10.693], [4.741, 8.423, 7.377], [4.511, 8.883, 11.692], [8.205, 7.364, 12.942], [5.104, 2.772, 8.479], [5.952, 8.182, 11.254], [5.697, 9.625, 5.3], [1.774, 3.389, 7.833], [0.837, 5.941, 10.885], [5.662, 4.224, 6.365], [9.544, 4.741, 14.687], [3.788, 7.325, 8.133], [6.411, 9.102, 9.95], [4.248, 4.418, 22.95], [7.748, 9.67, 22.968], [5.998, 1.753, 21.853], [7.748, 0.638, 21.575], [2.466, 9.754, 19.092], [0.534, 4.921, 17.312], [6.0, 8.376, 23.337], [4.249, 3.165, 21.365], [7.752, 8.419, 21.382], [9.728, 9.848, 19.163], [7.655, 3.205, 13.501], [5.996, 5.565, 23.382], [5.995, 0.319, 23.389], [0.727, 7.363, 17.779], [5.954, 2.007, 19.718], [2.428, 6.041, 17.881], [4.186, 8.792, 19.227], [5.955, 6.004, 17.991], [2.888, 6.216, 15.704], [4.248, 0.637, 21.568], [9.493, 6.131, 18.152], [0.809, 3.208, 19.281], [4.248, 9.672, 22.964], [0.748, 0.639, 21.568], [0.748, 4.419, 22.955], [7.728, 3.534, 19.332], [4.25, 8.417, 21.381], [0.182, 3.574, 15.904], [7.747, 4.417, 22.953], [4.266, 4.871, 17.639], [2.498, 0.322, 23.386], [4.52, 2.2, 17.539], [5.91, 9.856, 19.569], [2.496, 7.208, 19.714], [2.5, 7.008, 21.862], [9.495, 3.126, 23.328], [9.505, 2.001, 19.69], [2.349, 4.532, 19.166], [4.204, 3.313, 19.148], [0.861, 8.679, 19.324], [9.501, 8.378, 23.338], [5.859, 0.76, 17.946], [0.541, 2.2, 17.508], [8.088, 7.637, 17.597], [7.749, 5.893, 21.57], [9.497, 1.756, 21.857], [5.787, 6.599, 10.996], [9.5, 7.009, 21.863], [2.5, 5.566, 23.383], [7.656, 10.201, 17.831], [6.526, 0.886, 15.744], [6.122, 7.303, 19.565], [2.484, 2.119, 19.751], [2.499, 3.126, 23.32], [0.744, 3.166, 21.371], [9.499, 0.321, 23.389], [2.498, 1.755, 21.851], [7.748, 3.166, 21.368], [7.684, 2.199, 17.832], [9.498, 5.566, 23.383], [0.75, 5.89, 21.569], [9.439, 7.308, 19.774], [0.748, 8.416, 21.381], [7.752, 8.789, 19.298], [0.748, 9.672, 22.964], [5.999, 7.008, 21.861], [5.997, 3.124, 23.322], [9.394, 0.92, 17.806], [5.96, 4.526, 19.452], [7.768, 5.009, 17.716], [4.25, 5.891, 21.564], [2.498, 8.378, 23.335], [4.751, 9.646, 17.305], [1.064, 7.134, 13.656], [3.686, 2.472, 13.292], [3.829, 4.287, 14.956], [9.211, 2.17, 15.737], [5.953, 6.689, 16.024], [1.403, 0.442, 14.85], [9.84, 10.025, 16.358], [7.589, 5.89, 13.269], [8.053, 9.144, 15.818], [5.682, 0.655, 13.208], [4.41, 7.97, 15.787], [4.016, 7.364, 17.769], [9.577, 4.57, 19.452], [7.209, 2.847, 15.705], [8.671, 1.803, 11.437]]}, "run_times": ["melt and quench of 2 cells with the learned potential PET-MAD, 64 runs (160 atoms): 1,852 to 6,949 s each on 4 vCPUs (AMD EPYC, Intel Xeon).", "r²SCAN relaxation, 125 runs (160 atoms): 99 to 931 s each on 16 vCPUs (AMD EPYC, Intel Xeon).", "HSE06 single point, 3 runs (160 atoms): 389 to 431 s each on 16 vCPUs (AMD EPYC)."]}